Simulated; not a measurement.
{"material": "amorphous Mg₂Nb₂O₇ on 4H-SiC", "family": "amorphous insulators on GaN and silicon carbide", "design": {"channel": "4H-SiC", "host": "Mg", "guest": "Nb", "share": 0.5, "nitrogen": 0}, "what": "one periodic stack of amorphous Mg₂Nb₂O₇ and 4H-SiC(0001), with two interfaces", "formula": "Mg18Nb18C120H24O75Si120", "method": "Quenched from the melt with the learned potential PET-MAD, and partly relaxed in r²SCAN with the channel's inner planes held. The barriers use this stack's line-up, HSE06 edges for the channel, and dielectric-dependent PBE0 edges for the vibrating glass. The channel is two mirrored halves, whose backs are capped with hydrogen and face each other across a gap.", "check_against_measurements": {"summary": "Barriers for holes were compared with 18 photoemission values from three groups, mostly of simple oxides on GaN. A change of insulator within one group's values was 0.63 eV off, against 1.03 eV for predicting no change, but among the metal oxides alone it was hardly better than predicting no change. Barriers for electrons failed the same check (1.6 eV off, no better than no change), and oxynitrides, the interface's own dipole and the other properties are unchecked.", "properties": {"barrier for holes": {"bar": "missed, with an error in a change of 0.63 eV, where 0.5 was allowed and predicting no change gives 1.03", "least_change_taken_as_resolved": "0.65 eV"}}, "failed": {"barrier for electrons": "an error in a change of 1.63 eV, against a bar of 0.50 and 1.60 for predicting no change"}}, "known_limit": "Against 12 measured cases on GaN and SiC, ten of this method's conduction edges were within about 0.8 eV, as often high as low. MgO's was about 3 eV too low, and that of an oxide of Al and Ti 1.5 eV too high. So a change in the barrier for electrons between insulators was no better than predicting none.", "caveats": ["By our own rule, a cell is partly crystallised if its cations' strongest Bragg peak is over half a perfect crystal's. Glassy ones have 0.15 to 0.4 of it, and some lie between.", "The hybrid's gaps of these glasses can miss those of real films by about 2 eV either way. Silica's is 9.9 eV against a measured 8.9 (Afanas'ev and Stesmans, 2000), and MgO's barriers on GaN are 2.3 eV for holes and 0.1 for electrons, against a measured 1.2 and 2.8 (Supardan and colleagues, 2019)."], "quench_ps": 14.1, "partly_crystallised": false, "strongest_bragg_peak_of_the_cations": 0.252, "barriers_ev": {"electrons": 0.044, "holes": 2.498}, "r2scan_gap_at_one_k_point_ev": 1.725, "largest_force_left_ev_angstrom": 0.943, "structure_from_learned_potential": {"lattice_angstrom": [[9.228, 5.328, 0.0], [-9.228, 5.328, 0.0], [0.0, 0.0, 45.819]], "sites_fractional": [["Si", 0.001, 0.5097, 0.5978], ["Si", 0.164, 0.8366, 0.5982], ["Si", 0.9998, 0.0051, 0.5987], ["Si", 0.1695, 0.3409, 0.5984], ["Si", 0.3331, 0.6707, 0.5981], ["Si", 0.334, 0.171, 0.5977], ["Si", 0.4948, 0.501, 0.5979], ["Si", 0.6664, 0.8378, 0.5985], ["Si", 0.501, 0.0068, 0.5986], ["Si", 0.6646, 0.3369, 0.5969], ["Si", 0.8326, 0.6729, 0.5982], ["Si", 0.8322, 0.1702, 0.5984], ["C", 0.1665, 0.6721, 0.5841], ["C", 0.3326, 0.0028, 0.5849], ["C", 0.1667, 0.1711, 0.5849], ["C", 0.3323, 0.5038, 0.5836], ["C", 0.5013, 0.8395, 0.5851], ["C", 0.4987, 0.3364, 0.5838], ["C", 0.6642, 0.6693, 0.5853], ["C", 0.8334, 0.0038, 0.5847], ["C", 0.6672, 0.1707, 0.5839], ["C", 0.8322, 0.5053, 0.5845], ["C", 0.9988, 0.8383, 0.5842], ["C", 0.0002, 0.3391, 0.5856], ["Si", 0.1665, 0.6675, 0.5431], ["Si", 0.3331, 0.0001, 0.5434], ["Si", 0.1666, 0.1673, 0.5434], ["Si", 0.3329, 0.5003, 0.543], ["Si", 0.5005, 0.8346, 0.5436], ["Si", 0.4995, 0.3337, 0.5429], ["Si", 0.6661, 0.6671, 0.5435], ["Si", 0.8332, 0.0005, 0.5434], ["Si", 0.6667, 0.1669, 0.543], ["Si", 0.8332, 0.5011, 0.5432], ["Si", 0.9997, 0.8342, 0.5432], ["Si", 0.0002, 0.3345, 0.5436], ["C", 0.1667, 0.5, 0.5295], ["C", 0.3333, 0.8333, 0.5295], ["C", 0.1667, 1.0, 0.5295], ["C", 0.3333, 0.3333, 0.5295], ["C", 0.5, 0.6667, 0.5295], ["C", 0.5, 0.1667, 0.5295], ["C", 0.6667, 0.5, 0.5295], ["C", 0.8333, 0.8333, 0.5295], ["C", 0.6667, 1.0, 0.5295], ["C", 0.8333, 0.3333, 0.5295], ["C", 0.0, 0.6667, 0.5295], ["C", 0.0, 0.1667, 0.5295], ["Si", 0.1667, 0.5, 0.4882], ["Si", 0.3333, 0.8333, 0.4882], ["Si", 0.1667, 1.0, 0.4882], ["Si", 0.3333, 0.3333, 0.4882], ["Si", 0.5, 0.6667, 0.4882], ["Si", 0.5, 0.1667, 0.4882], ["Si", 0.6667, 0.5, 0.4882], ["Si", 0.8333, 0.8333, 0.4882], ["Si", 0.6667, 1.0, 0.4882], ["Si", 0.8333, 0.3333, 0.4882], ["Si", 0.0, 0.6667, 0.4882], ["Si", 0.0, 0.1667, 0.4882], ["C", 0.1667, 0.6667, 0.4744], ["C", 0.3333, 0.0, 0.4744], ["C", 0.1667, 0.1667, 0.4744], ["C", 0.3333, 0.5, 0.4744], ["C", 0.5, 0.8333, 0.4744], ["C", 0.5, 0.3333, 0.4744], ["C", 0.6667, 0.6667, 0.4744], ["C", 0.8333, 0.0, 0.4744], ["C", 0.6667, 0.1667, 0.4744], ["C", 0.8333, 0.5, 0.4744], ["C", 0.0, 0.8333, 0.4744], ["C", 0.0, 0.3333, 0.4744], ["Si", 0.1667, 0.6667, 0.4332], ["Si", 0.3333, 0.0, 0.4332], ["Si", 0.1667, 0.1667, 0.4332], ["Si", 0.3333, 0.5, 0.4332], ["Si", 0.5, 0.8333, 0.4332], ["Si", 0.5, 0.3333, 0.4332], ["Si", 0.6667, 0.6667, 0.4332], ["Si", 0.8333, 0.0, 0.4332], ["Si", 0.6667, 0.1667, 0.4332], ["Si", 0.8333, 0.5, 0.4332], ["Si", 0.0, 0.8333, 0.4332], ["Si", 0.0, 0.3333, 0.4332], ["C", 1.0, 0.5, 0.4196], ["C", 0.1667, 0.8333, 0.4196], ["C", 0.0, 0.0, 0.4196], ["C", 0.1667, 0.3333, 0.4196], ["C", 0.3333, 0.6667, 0.4196], ["C", 0.3333, 0.1667, 0.4196], ["C", 0.5, 0.5, 0.4196], ["C", 0.6667, 0.8333, 0.4196], ["C", 0.5, 1.0, 0.4196], ["C", 0.6667, 0.3333, 0.4196], ["C", 0.8333, 0.6667, 0.4196], ["C", 0.8333, 0.1667, 0.4196], ["Si", 1.0, 0.5, 0.3783], ["Si", 0.1667, 0.8333, 0.3783], ["Si", 0.0, 0.0, 0.3783], ["Si", 0.1667, 0.3333, 0.3783], ["Si", 0.3333, 0.6667, 0.3783], ["Si", 0.3333, 0.1667, 0.3783], ["Si", 0.5, 0.5, 0.3783], ["Si", 0.6667, 0.8333, 0.3783], ["Si", 0.5, 1.0, 0.3783], ["Si", 0.6667, 0.3333, 0.3783], ["Si", 0.8333, 0.6667, 0.3783], ["Si", 0.8333, 0.1667, 0.3783], ["C", 0.1667, 0.6667, 0.3645], ["C", 0.3333, 0.0, 0.3645], ["C", 0.1667, 0.1667, 0.3645], ["C", 0.3333, 0.5, 0.3645], ["C", 0.5, 0.8333, 0.3645], ["C", 0.5, 0.3333, 0.3645], ["C", 0.6667, 0.6667, 0.3645], ["C", 0.8333, 0.0, 0.3645], ["C", 0.6667, 0.1667, 0.3645], ["C", 0.8333, 0.5, 0.3645], ["C", 0.0, 0.8333, 0.3645], ["C", 0.0, 0.3333, 0.3645], ["H", 0.1667, 0.6667, 0.3412], ["H", 0.3333, 0.0, 0.3412], ["H", 0.1667, 0.1667, 0.3412], ["H", 0.3333, 0.5, 0.3412], ["H", 0.5, 0.8333, 0.3412], ["H", 0.5, 0.3333, 0.3412], ["H", 0.6667, 0.6667, 0.3412], ["H", 0.8333, 0.0, 0.3412], ["H", 0.6667, 0.1667, 0.3412], ["H", 0.8333, 0.5, 0.3412], ["H", 0.0, 0.8333, 0.3412], ["H", 0.0, 0.3333, 0.3412], ["Si", 0.997, 0.499, 0.0008], ["Si", 0.1686, 0.8346, 0.9996], ["Si", 0.0021, 0.0006, 0.9985], ["Si", 0.1616, 0.3368, 0.9989], ["Si", 0.3321, 0.6687, 0.0009], ["Si", 0.3336, 0.171, 0.0], ["Si", 0.4958, 0.501, 0.9996], ["Si", 0.6673, 0.8381, 0.998], ["Si", 0.4968, 0.9986, 0.9997], ["Si", 0.6618, 0.3351, 0.0007], ["Si", 0.8336, 0.6691, 0.9997], ["Si", 0.8319, 0.1684, 0.0012], ["C", 0.1644, 0.6668, 0.0137], ["C", 0.333, 0.0026, 0.0136], ["C", 0.1653, 0.1702, 0.0125], ["C", 0.3302, 0.5005, 0.0134], ["C", 0.5006, 0.8347, 0.0136], ["C", 0.4978, 0.3364, 0.0143], ["C", 0.6649, 0.6691, 0.0123], ["C", 0.8344, 0.0015, 0.013], ["C", 0.6633, 0.1671, 0.0132], ["C", 0.8311, 0.5009, 0.0137], ["C", 0.0014, 0.8345, 0.0134], ["C", 0.9975, 0.334, 0.0145], ["Si", 0.1661, 0.6668, 0.055], ["Si", 0.3332, 0.0004, 0.0548], ["Si", 0.1662, 0.1673, 0.0544], ["Si", 0.3327, 0.4997, 0.0548], ["Si", 0.5006, 0.8336, 0.0548], ["Si", 0.4995, 0.334, 0.0552], ["Si", 0.6662, 0.6673, 0.0543], ["Si", 0.8336, 0.9998, 0.0545], ["Si", 0.6657, 0.1665, 0.0549], ["Si", 0.833, 0.5004, 0.055], ["Si", 0.0004, 0.8337, 0.0546], ["Si", 0.9999, 0.3333, 0.0553], ["C", 0.1667, 0.5, 0.0686], ["C", 0.3333, 0.8333, 0.0686], ["C", 0.1667, 1.0, 0.0686], ["C", 0.3333, 0.3333, 0.0686], ["C", 0.5, 0.6667, 0.0686], ["C", 0.5, 0.1667, 0.0686], ["C", 0.6667, 0.5, 0.0686], ["C", 0.8333, 0.8333, 0.0686], ["C", 0.6667, 1.0, 0.0686], ["C", 0.8333, 0.3333, 0.0686], ["C", 0.0, 0.6667, 0.0686], ["C", 0.0, 0.1667, 0.0686], ["Si", 0.1667, 0.5, 0.1099], ["Si", 0.3333, 0.8333, 0.1099], ["Si", 0.1667, 1.0, 0.1099], ["Si", 0.3333, 0.3333, 0.1099], ["Si", 0.5, 0.6667, 0.1099], ["Si", 0.5, 0.1667, 0.1099], ["Si", 0.6667, 0.5, 0.1099], ["Si", 0.8333, 0.8333, 0.1099], ["Si", 0.6667, 1.0, 0.1099], ["Si", 0.8333, 0.3333, 0.1099], ["Si", 0.0, 0.6667, 0.1099], ["Si", 0.0, 0.1667, 0.1099], ["C", 0.1667, 0.6667, 0.1237], ["C", 0.3333, 0.0, 0.1237], ["C", 0.1667, 0.1667, 0.1237], ["C", 0.3333, 0.5, 0.1237], ["C", 0.5, 0.8333, 0.1237], ["C", 0.5, 0.3333, 0.1237], ["C", 0.6667, 0.6667, 0.1237], ["C", 0.8333, 0.0, 0.1237], ["C", 0.6667, 0.1667, 0.1237], ["C", 0.8333, 0.5, 0.1237], ["C", 0.0, 0.8333, 0.1237], ["C", 0.0, 0.3333, 0.1237], ["Si", 0.1667, 0.6667, 0.1649], ["Si", 0.3333, 0.0, 0.1649], ["Si", 0.1667, 0.1667, 0.1649], ["Si", 0.3333, 0.5, 0.1649], ["Si", 0.5, 0.8333, 0.1649], ["Si", 0.5, 0.3333, 0.1649], ["Si", 0.6667, 0.6667, 0.1649], ["Si", 0.8333, 0.0, 0.1649], ["Si", 0.6667, 0.1667, 0.1649], ["Si", 0.8333, 0.5, 0.1649], ["Si", 0.0, 0.8333, 0.1649], ["Si", 0.0, 0.3333, 0.1649], ["C", 1.0, 0.5, 0.1785], ["C", 0.1667, 0.8333, 0.1785], ["C", 0.0, 0.0, 0.1785], ["C", 0.1667, 0.3333, 0.1785], ["C", 0.3333, 0.6667, 0.1785], ["C", 0.3333, 0.1667, 0.1785], ["C", 0.5, 0.5, 0.1785], ["C", 0.6667, 0.8333, 0.1785], ["C", 0.5, 1.0, 0.1785], ["C", 0.6667, 0.3333, 0.1785], ["C", 0.8333, 0.6667, 0.1785], ["C", 0.8333, 0.1667, 0.1785], ["Si", 1.0, 0.5, 0.2198], ["Si", 0.1667, 0.8333, 0.2198], ["Si", 0.0, 0.0, 0.2198], ["Si", 0.1667, 0.3333, 0.2198], ["Si", 0.3333, 0.6667, 0.2198], ["Si", 0.3333, 0.1667, 0.2198], ["Si", 0.5, 0.5, 0.2198], ["Si", 0.6667, 0.8333, 0.2198], ["Si", 0.5, 1.0, 0.2198], ["Si", 0.6667, 0.3333, 0.2198], ["Si", 0.8333, 0.6667, 0.2198], ["Si", 0.8333, 0.1667, 0.2198], ["C", 0.1667, 0.6667, 0.2336], ["C", 0.3333, 0.0, 0.2336], ["C", 0.1667, 0.1667, 0.2336], ["C", 0.3333, 0.5, 0.2336], ["C", 0.5, 0.8333, 0.2336], ["C", 0.5, 0.3333, 0.2336], ["C", 0.6667, 0.6667, 0.2336], ["C", 0.8333, 0.0, 0.2336], ["C", 0.6667, 0.1667, 0.2336], ["C", 0.8333, 0.5, 0.2336], ["C", 0.0, 0.8333, 0.2336], ["C", 0.0, 0.3333, 0.2336], ["H", 0.1667, 0.6667, 0.2569], ["H", 0.3333, 0.0, 0.2569], ["H", 0.1667, 0.1667, 0.2569], ["H", 0.3333, 0.5, 0.2569], ["H", 0.5, 0.8333, 0.2569], ["H", 0.5, 0.3333, 0.2569], ["H", 0.6667, 0.6667, 0.2569], ["H", 0.8333, 0.0, 0.2569], ["H", 0.6667, 0.1667, 0.2569], ["H", 0.8333, 0.5, 0.2569], ["H", 0.0, 0.8333, 0.2569], ["H", 0.0, 0.3333, 0.2569], ["O", 0.1869, 0.2054, 0.6788], ["Nb", 0.7064, 0.5396, 0.8201], ["O", 0.5117, 0.0277, 0.6345], ["Nb", 0.0148, 0.6776, 0.6643], ["O", 0.6961, 0.369, 0.7331], ["Mg", 0.664, 0.4985, 0.7037], ["O", 0.5722, 0.5502, 0.7385], ["O", 0.9928, 0.8372, 0.6787], ["O", 0.8299, 0.1754, 0.9651], ["O", 0.5131, 0.9339, 0.9104], ["O", 0.4898, 0.0606, 0.7431], ["O", 0.8532, 0.5143, 0.6847], ["Nb", 0.58, 0.2471, 0.7637], ["O", 0.3845, 0.8821, 0.8565], ["O", 0.3405, 0.1721, 0.6338], ["O", 0.4166, 0.1881, 0.9115], ["Nb", 0.1704, 0.0441, 0.7561], ["Nb", 0.337, 0.382, 0.6649], ["O", 0.3611, 0.2191, 0.7587], ["O", 0.6787, 0.8465, 0.6349], ["O", 0.33, 0.672, 0.9652], ["O", 0.1939, 0.9173, 0.7308], ["O", 0.0086, 0.989, 0.963], ["O", 0.322, 0.1263, 0.8598], ["O", 0.1659, 0.7008, 0.7892], ["Nb", 0.2662, 0.2301, 0.8854], ["O", 0.8505, 0.7431, 0.835], ["O", 0.4842, 0.8746, 0.6902], ["Mg", 0.8765, 0.3494, 0.8119], ["O", 0.8979, 0.3224, 0.8544], ["O", 0.4737, 0.4856, 0.6332], ["O", 0.8286, 0.9969, 0.6826], ["O", 0.8673, 0.5314, 0.809], ["O", 0.0295, 0.5027, 0.7366], ["Mg", 0.8379, 0.0258, 0.7269], ["O", 0.6931, 0.6845, 0.687], ["O", 0.8515, 0.1444, 0.9115], ["O", 0.312, 0.666, 0.9118], ["Nb", 0.8131, 0.827, 0.6635], ["O", 0.6943, 0.227, 0.7893], ["Mg", 0.652, 0.0016, 0.662], ["Nb", 0.3409, 0.8246, 0.9354], ["O", 0.8393, 0.6885, 0.6342], ["O", 0.6733, 0.8466, 0.7429], ["O", 0.8718, 0.0334, 0.8574], ["O", 0.9915, 0.5243, 0.6339], ["Nb", 0.9661, 0.2224, 0.8748], ["O", 0.8796, 0.7351, 0.7649], ["Nb", 0.3641, 0.9081, 0.7181], ["Nb", 0.4219, 0.0353, 0.879], ["Nb", 0.1644, 0.5548, 0.7693], ["O", 0.4953, 0.9835, 0.9637], ["O", 0.6521, 0.3455, 0.9649], ["Nb", 0.7006, 0.7101, 0.7622], ["O", 0.0246, 0.0687, 0.7424], ["O", 0.2583, 0.9089, 0.9117], ["O", 0.3408, 0.1795, 0.9643], ["Mg", 0.9999, 0.1847, 0.6604], ["O", 0.8223, 0.1939, 0.7353], ["O", 0.1465, 0.3522, 0.963], ["O", 0.6658, 0.1967, 0.6811], ["O", 0.983, 0.4841, 0.9649], ["Mg", 0.422, 0.4204, 0.7706], ["O", 0.1533, 0.2704, 0.8584], ["O", 0.6663, 0.4574, 0.9148], ["O", 0.3784, 0.4021, 0.9108], ["O", 0.6512, 0.4476, 0.854], ["O", 0.1245, 0.9621, 0.7914], ["Mg", 0.1849, 0.012, 0.9403], ["O", 0.19, 0.8423, 0.9638], ["Mg", 0.4441, 0.7681, 0.8792], ["O", 0.8315, 0.1717, 0.6343], ["O", 0.6089, 0.1679, 0.8735], ["Mg", 0.7366, 0.3693, 0.8826], ["Mg", 0.6753, 0.019, 0.9394], ["O", 0.8817, 0.4083, 0.9146], ["Nb", 0.9684, 0.3242, 0.9364], ["O", 0.175, 0.3407, 0.6345], ["Mg", 0.0176, 0.7517, 0.7981], ["Mg", 0.8333, 0.3458, 0.6535], ["Nb", 0.5014, 0.3497, 0.9361], ["Mg", 0.313, 0.5093, 0.9376], ["O", 0.5998, 0.7479, 0.8644], ["O", 0.3231, 0.7393, 0.7363], ["O", 0.6173, 0.6495, 0.7992], ["Nb", 0.5046, 0.183, 0.6627], ["O", 0.103, 0.3587, 0.9067], ["O", 0.6599, 0.3295, 0.6326], ["O", 0.172, 0.7129, 0.6852], ["O", 0.8401, 0.8117, 0.9018], ["O", 0.9996, 0.0099, 0.6348], ["O", 0.3576, 0.5318, 0.6893], ["Mg", 0.828, 0.5087, 0.9438], ["Nb", 0.8764, 0.3577, 0.7159], ["O", 0.1488, 0.8346, 0.634], ["O", 0.4774, 0.4889, 0.9634], ["Mg", 0.8362, 0.8317, 0.9436], ["O", 0.5726, 0.3925, 0.7905], ["O", 0.348, 0.0349, 0.6826], ["Nb", 0.7938, 0.832, 0.8649], ["O", 0.9627, 0.3277, 0.6835], ["O", 0.4932, 0.3451, 0.6807], ["O", 0.331, 0.5318, 0.7629], ["O", 0.0522, 0.3981, 0.7916], ["Mg", 0.3364, 0.6925, 0.6716], ["O", 0.6813, 0.8553, 0.9621], ["Mg", 0.1701, 0.0186, 0.6602], ["O", 0.1236, 0.0962, 0.9068], ["O", 0.8364, 0.6709, 0.964], ["O", 0.3318, 0.6678, 0.6324], ["Mg", 0.4474, 0.6516, 0.7274]]}, "structure_after_r2scan": {"lattice_angstrom": [[9.228, 5.328, 0.0], [-9.228, 5.328, 0.0], [0.0, 0.0, 45.819]], "sites_fractional": [["Si", 0.0003, 0.5045, 0.598], ["Si", 0.1626, 0.8307, 0.5987], ["Si", 0.9979, 0.9987, 0.5989], ["Si", 0.1676, 0.335, 0.5986], ["Si", 0.3316, 0.666, 0.5984], ["Si", 0.3331, 0.1666, 0.5978], ["Si", 0.4932, 0.4959, 0.5982], ["Si", 0.6653, 0.8318, 0.5988], ["Si", 0.5002, 0.0019, 0.5986], ["Si", 0.6635, 0.332, 0.5976], ["Si", 0.8315, 0.6672, 0.5983], ["Si", 0.8306, 0.1644, 0.5987], ["C", 0.1656, 0.6675, 0.5843], ["C", 0.3314, 0.9985, 0.5853], ["C", 0.1654, 0.1661, 0.5852], ["C", 0.3309, 0.4995, 0.5839], ["C", 0.5004, 0.8348, 0.5854], ["C", 0.4981, 0.3325, 0.5842], ["C", 0.6631, 0.6644, 0.5855], ["C", 0.832, 0.9989, 0.585], ["C", 0.6663, 0.1666, 0.5842], ["C", 0.8313, 0.5004, 0.5849], ["C", 0.9978, 0.8332, 0.5845], ["C", 0.9989, 0.3342, 0.5859], ["Si", 0.1663, 0.6668, 0.5433], ["Si", 0.3329, 0.9994, 0.5435], ["Si", 0.1665, 0.1664, 0.5435], ["Si", 0.3327, 0.4996, 0.5431], ["Si", 0.5005, 0.8339, 0.5436], ["Si", 0.4996, 0.3331, 0.5431], ["Si", 0.6659, 0.6662, 0.5436], ["Si", 0.833, 0.9997, 0.5435], ["Si", 0.6666, 0.1664, 0.5432], ["Si", 0.833, 0.5002, 0.5433], ["Si", 0.9996, 0.8334, 0.5434], ["Si", 0.0, 0.3337, 0.5437], ["C", 0.1667, 0.5, 0.5295], ["C", 0.3333, 0.8333, 0.5295], ["C", 0.1667, 1.0, 0.5295], ["C", 0.3333, 0.3333, 0.5295], ["C", 0.5, 0.6667, 0.5295], ["C", 0.5, 0.1667, 0.5295], ["C", 0.6667, 0.5, 0.5295], ["C", 0.8333, 0.8333, 0.5295], ["C", 0.6667, 1.0, 0.5295], ["C", 0.8333, 0.3333, 0.5295], ["C", 0.0, 0.6667, 0.5295], ["C", 0.0, 0.1667, 0.5295], ["Si", 0.1667, 0.5, 0.4882], ["Si", 0.3333, 0.8333, 0.4882], ["Si", 0.1667, 1.0, 0.4882], ["Si", 0.3333, 0.3333, 0.4882], ["Si", 0.5, 0.6667, 0.4882], ["Si", 0.5, 0.1667, 0.4882], ["Si", 0.6667, 0.5, 0.4882], ["Si", 0.8333, 0.8333, 0.4882], ["Si", 0.6667, 1.0, 0.4882], ["Si", 0.8333, 0.3333, 0.4882], ["Si", 0.0, 0.6667, 0.4882], ["Si", 0.0, 0.1667, 0.4882], ["C", 0.1667, 0.6667, 0.4744], ["C", 0.3333, 0.0, 0.4744], ["C", 0.1667, 0.1667, 0.4744], ["C", 0.3333, 0.5, 0.4744], ["C", 0.5, 0.8333, 0.4744], ["C", 0.5, 0.3333, 0.4744], ["C", 0.6667, 0.6667, 0.4744], ["C", 0.8333, 0.0, 0.4744], ["C", 0.6667, 0.1667, 0.4744], ["C", 0.8333, 0.5, 0.4744], ["C", 0.0, 0.8333, 0.4744], ["C", 0.0, 0.3333, 0.4744], ["Si", 0.1667, 0.6667, 0.4332], ["Si", 0.3333, 0.0, 0.4332], ["Si", 0.1667, 0.1667, 0.4332], ["Si", 0.3333, 0.5, 0.4332], ["Si", 0.5, 0.8333, 0.4332], ["Si", 0.5, 0.3333, 0.4332], ["Si", 0.6667, 0.6667, 0.4332], ["Si", 0.8333, 0.0, 0.4332], ["Si", 0.6667, 0.1667, 0.4332], ["Si", 0.8333, 0.5, 0.4332], ["Si", 0.0, 0.8333, 0.4332], ["Si", 0.0, 0.3333, 0.4332], ["C", 1.0, 0.5, 0.4196], ["C", 0.1667, 0.8333, 0.4196], ["C", 0.0, 0.0, 0.4196], ["C", 0.1667, 0.3333, 0.4196], ["C", 0.3333, 0.6667, 0.4196], ["C", 0.3333, 0.1667, 0.4196], ["C", 0.5, 0.5, 0.4196], ["C", 0.6667, 0.8333, 0.4196], ["C", 0.5, 1.0, 0.4196], ["C", 0.6667, 0.3333, 0.4196], ["C", 0.8333, 0.6667, 0.4196], ["C", 0.8333, 0.1667, 0.4196], ["Si", 1.0, 0.5, 0.3783], ["Si", 0.1667, 0.8333, 0.3783], ["Si", 0.0, 0.0, 0.3783], ["Si", 0.1667, 0.3333, 0.3783], ["Si", 0.3333, 0.6667, 0.3783], ["Si", 0.3333, 0.1667, 0.3783], ["Si", 0.5, 0.5, 0.3783], ["Si", 0.6667, 0.8333, 0.3783], ["Si", 0.5, 1.0, 0.3783], ["Si", 0.6667, 0.3333, 0.3783], ["Si", 0.8333, 0.6667, 0.3783], ["Si", 0.8333, 0.1667, 0.3783], ["C", 0.1667, 0.6667, 0.3645], ["C", 0.3333, 0.0, 0.3645], ["C", 0.1667, 0.1667, 0.3645], ["C", 0.3333, 0.5, 0.3645], ["C", 0.5, 0.8333, 0.3645], ["C", 0.5, 0.3333, 0.3645], ["C", 0.6667, 0.6667, 0.3645], ["C", 0.8333, 0.0, 0.3645], ["C", 0.6667, 0.1667, 0.3645], ["C", 0.8333, 0.5, 0.3645], ["C", 0.0, 0.8333, 0.3645], ["C", 0.0, 0.3333, 0.3645], ["H", 0.1667, 0.6667, 0.3412], ["H", 0.3333, 0.0, 0.3412], ["H", 0.1667, 0.1667, 0.3412], ["H", 0.3333, 0.5, 0.3412], ["H", 0.5, 0.8333, 0.3412], ["H", 0.5, 0.3333, 0.3412], ["H", 0.6667, 0.6667, 0.3412], ["H", 0.8333, 0.0, 0.3412], ["H", 0.6667, 0.1667, 0.3412], ["H", 0.8333, 0.5, 0.3412], ["H", 0.0, 0.8333, 0.3412], ["H", 0.0, 0.3333, 0.3412], ["Si", 0.9999, 0.4968, 0.0004], ["Si", 0.1707, 0.8324, 0.999], ["Si", 0.0055, 0.9998, 0.9983], ["Si", 0.1642, 0.3347, 0.9991], ["Si", 0.3343, 0.667, 0.0009], ["Si", 0.3375, 0.1699, 0.9983], ["Si", 0.4991, 0.4996, 0.9997], ["Si", 0.6706, 0.8354, 0.9984], ["Si", 0.5002, 0.9969, 1.0], ["Si", 0.6655, 0.3345, 0.0006], ["Si", 0.8364, 0.6662, 0.0003], ["Si", 0.8341, 0.167, 0.0015], ["C", 0.1662, 0.6651, 0.0136], ["C", 0.3353, 0.0015, 0.0128], ["C", 0.1694, 0.1689, 0.0119], ["C", 0.3329, 0.4992, 0.0134], ["C", 0.5032, 0.8331, 0.0137], ["C", 0.5, 0.3342, 0.0138], ["C", 0.6676, 0.6672, 0.0126], ["C", 0.8373, 0.0003, 0.013], ["C", 0.6654, 0.1661, 0.0133], ["C", 0.8344, 0.4989, 0.0139], ["C", 0.0039, 0.8335, 0.0132], ["C", 0.0, 0.3324, 0.0145], ["Si", 0.166, 0.6664, 0.0548], ["Si", 0.3333, 0.0003, 0.0544], ["Si", 0.167, 0.167, 0.0541], ["Si", 0.333, 0.4995, 0.0547], ["Si", 0.5008, 0.8332, 0.0548], ["Si", 0.4994, 0.3333, 0.0549], ["Si", 0.6663, 0.6667, 0.0544], ["Si", 0.8341, 0.9997, 0.0545], ["Si", 0.6658, 0.1664, 0.0549], ["Si", 0.8334, 0.4998, 0.055], ["Si", 0.0009, 0.8334, 0.0545], ["Si", 0.0003, 0.3332, 0.0552], ["C", 0.1667, 0.5, 0.0686], ["C", 0.3333, 0.8333, 0.0686], ["C", 0.1667, 1.0, 0.0686], ["C", 0.3333, 0.3333, 0.0686], ["C", 0.5, 0.6667, 0.0686], ["C", 0.5, 0.1667, 0.0686], ["C", 0.6667, 0.5, 0.0686], ["C", 0.8333, 0.8333, 0.0686], ["C", 0.6667, 1.0, 0.0686], ["C", 0.8333, 0.3333, 0.0686], ["C", 0.0, 0.6667, 0.0686], ["C", 0.0, 0.1667, 0.0686], ["Si", 0.1667, 0.5, 0.1099], ["Si", 0.3333, 0.8333, 0.1099], ["Si", 0.1667, 1.0, 0.1099], ["Si", 0.3333, 0.3333, 0.1099], ["Si", 0.5, 0.6667, 0.1099], ["Si", 0.5, 0.1667, 0.1099], ["Si", 0.6667, 0.5, 0.1099], ["Si", 0.8333, 0.8333, 0.1099], ["Si", 0.6667, 1.0, 0.1099], ["Si", 0.8333, 0.3333, 0.1099], ["Si", 0.0, 0.6667, 0.1099], ["Si", 0.0, 0.1667, 0.1099], ["C", 0.1667, 0.6667, 0.1237], ["C", 0.3333, 0.0, 0.1237], ["C", 0.1667, 0.1667, 0.1237], ["C", 0.3333, 0.5, 0.1237], ["C", 0.5, 0.8333, 0.1237], ["C", 0.5, 0.3333, 0.1237], ["C", 0.6667, 0.6667, 0.1237], ["C", 0.8333, 0.0, 0.1237], ["C", 0.6667, 0.1667, 0.1237], ["C", 0.8333, 0.5, 0.1237], ["C", 0.0, 0.8333, 0.1237], ["C", 0.0, 0.3333, 0.1237], ["Si", 0.1667, 0.6667, 0.1649], ["Si", 0.3333, 0.0, 0.1649], ["Si", 0.1667, 0.1667, 0.1649], ["Si", 0.3333, 0.5, 0.1649], ["Si", 0.5, 0.8333, 0.1649], ["Si", 0.5, 0.3333, 0.1649], ["Si", 0.6667, 0.6667, 0.1649], ["Si", 0.8333, 0.0, 0.1649], ["Si", 0.6667, 0.1667, 0.1649], ["Si", 0.8333, 0.5, 0.1649], ["Si", 0.0, 0.8333, 0.1649], ["Si", 0.0, 0.3333, 0.1649], ["C", 1.0, 0.5, 0.1785], ["C", 0.1667, 0.8333, 0.1785], ["C", 0.0, 0.0, 0.1785], ["C", 0.1667, 0.3333, 0.1785], ["C", 0.3333, 0.6667, 0.1785], ["C", 0.3333, 0.1667, 0.1785], ["C", 0.5, 0.5, 0.1785], ["C", 0.6667, 0.8333, 0.1785], ["C", 0.5, 1.0, 0.1785], ["C", 0.6667, 0.3333, 0.1785], ["C", 0.8333, 0.6667, 0.1785], ["C", 0.8333, 0.1667, 0.1785], ["Si", 1.0, 0.5, 0.2198], ["Si", 0.1667, 0.8333, 0.2198], ["Si", 0.0, 0.0, 0.2198], ["Si", 0.1667, 0.3333, 0.2198], ["Si", 0.3333, 0.6667, 0.2198], ["Si", 0.3333, 0.1667, 0.2198], ["Si", 0.5, 0.5, 0.2198], ["Si", 0.6667, 0.8333, 0.2198], ["Si", 0.5, 1.0, 0.2198], ["Si", 0.6667, 0.3333, 0.2198], ["Si", 0.8333, 0.6667, 0.2198], ["Si", 0.8333, 0.1667, 0.2198], ["C", 0.1667, 0.6667, 0.2336], ["C", 0.3333, 0.0, 0.2336], ["C", 0.1667, 0.1667, 0.2336], ["C", 0.3333, 0.5, 0.2336], ["C", 0.5, 0.8333, 0.2336], ["C", 0.5, 0.3333, 0.2336], ["C", 0.6667, 0.6667, 0.2336], ["C", 0.8333, 0.0, 0.2336], ["C", 0.6667, 0.1667, 0.2336], ["C", 0.8333, 0.5, 0.2336], ["C", 0.0, 0.8333, 0.2336], ["C", 0.0, 0.3333, 0.2336], ["H", 0.1667, 0.6667, 0.2569], ["H", 0.3333, 0.0, 0.2569], ["H", 0.1667, 0.1667, 0.2569], ["H", 0.3333, 0.5, 0.2569], ["H", 0.5, 0.8333, 0.2569], ["H", 0.5, 0.3333, 0.2569], ["H", 0.6667, 0.6667, 0.2569], ["H", 0.8333, 0.0, 0.2569], ["H", 0.6667, 0.1667, 0.2569], ["H", 0.8333, 0.5, 0.2569], ["H", 0.0, 0.8333, 0.2569], ["H", 0.0, 0.3333, 0.2569], ["O", 0.1802, 0.1847, 0.6786], ["Nb", 0.6473, 0.4875, 0.8278], ["O", 0.5118, 0.0209, 0.6348], ["Nb", 0.0179, 0.6644, 0.6654], ["O", 0.6772, 0.3411, 0.7356], ["Mg", 0.6544, 0.4767, 0.7055], ["O", 0.5234, 0.5161, 0.7449], ["O", 0.9904, 0.8213, 0.6794], ["O", 0.83, 0.1721, 0.9656], ["O", 0.5303, 0.9377, 0.9104], ["O", 0.4722, 0.0327, 0.7428], ["O", 0.8571, 0.5056, 0.6857], ["Nb", 0.5507, 0.209, 0.7647], ["O", 0.4057, 0.8644, 0.8567], ["O", 0.3394, 0.1663, 0.6345], ["O", 0.4832, 0.2127, 0.9066], ["Nb", 0.159, 0.0013, 0.7565], ["Nb", 0.33, 0.3587, 0.6641], ["O", 0.3438, 0.182, 0.7633], ["O", 0.6758, 0.8341, 0.6354], ["O", 0.3341, 0.6708, 0.9653], ["O", 0.1805, 0.874, 0.7316], ["O", 0.0144, 0.9888, 0.9628], ["O", 0.3326, 0.0973, 0.8588], ["O", 0.0942, 0.6198, 0.7981], ["Nb", 0.3244, 0.2487, 0.8794], ["O", 0.8376, 0.688, 0.8397], ["O", 0.4841, 0.865, 0.6889], ["Mg", 0.7839, 0.2462, 0.8268], ["O", 0.9149, 0.2486, 0.8577], ["O", 0.4693, 0.4768, 0.6337], ["O", 0.8249, 0.9771, 0.6833], ["O", 0.7702, 0.4213, 0.8385], ["O", 0.993, 0.4559, 0.7416], ["Mg", 0.8381, 0.9928, 0.7283], ["O", 0.6942, 0.667, 0.6892], ["O", 0.8823, 0.1241, 0.9149], ["O", 0.3259, 0.6717, 0.9123], ["Nb", 0.8072, 0.8061, 0.6641], ["O", 0.6344, 0.1685, 0.7935], ["Mg", 0.653, 0.988, 0.6613], ["Nb", 0.3504, 0.8281, 0.9361], ["O", 0.835, 0.677, 0.6346], ["O", 0.717, 0.8328, 0.7541], ["O", 0.9334, 0.9996, 0.8615], ["O", 0.9921, 0.5155, 0.6344], ["Nb", 0.0131, 0.1923, 0.8792], ["O", 0.8179, 0.6345, 0.7791], ["Nb", 0.3551, 0.8709, 0.7176], ["Nb", 0.4448, 0.0221, 0.8774], ["Nb", 0.0801, 0.4659, 0.779], ["O", 0.5025, 0.98, 0.9638], ["O", 0.6609, 0.3481, 0.9646], ["Nb", 0.6665, 0.6614, 0.7705], ["O", 0.0297, 0.0436, 0.7413], ["O", 0.2819, 0.9244, 0.9113], ["O", 0.3502, 0.1791, 0.9621], ["Mg", 0.9935, 0.1668, 0.6604], ["O", 0.8026, 0.152, 0.7349], ["O", 0.1499, 0.3477, 0.9633], ["O", 0.6649, 0.1927, 0.6831], ["O", 0.9874, 0.4795, 0.9643], ["Mg", 0.3788, 0.3722, 0.7784], ["O", 0.2014, 0.2874, 0.8573], ["O", 0.6843, 0.4802, 0.9147], ["O", 0.3933, 0.4006, 0.9117], ["O", 0.5172, 0.4, 0.8571], ["O", 0.0929, 0.9129, 0.7909], ["Mg", 0.1854, 0.0151, 0.9378], ["O", 0.1942, 0.8382, 0.963], ["Mg", 0.4698, 0.7608, 0.8818], ["O", 0.828, 0.1618, 0.6348], ["O", 0.6284, 0.1584, 0.8647], ["Mg", 0.7083, 0.3476, 0.8845], ["Mg", 0.6867, 0.0126, 0.9401], ["O", 0.8619, 0.3756, 0.9148], ["Nb", 0.9713, 0.3146, 0.9361], ["O", 0.1703, 0.3281, 0.6348], ["Mg", 0.9861, 0.7193, 0.8067], ["Mg", 0.8327, 0.3381, 0.6542], ["Nb", 0.5187, 0.3572, 0.9357], ["Mg", 0.3136, 0.5025, 0.9371], ["O", 0.6419, 0.7502, 0.877], ["O", 0.3349, 0.7143, 0.7367], ["O", 0.5787, 0.6203, 0.8077], ["Nb", 0.5004, 0.1666, 0.663], ["O", 0.1138, 0.3654, 0.9075], ["O", 0.6588, 0.3212, 0.6334], ["O", 0.1782, 0.6987, 0.686], ["O", 0.9033, 0.797, 0.9064], ["O", 0.9951, 0.9971, 0.6352], ["O", 0.3373, 0.4989, 0.6899], ["Mg", 0.8405, 0.5094, 0.9429], ["Nb", 0.8507, 0.3161, 0.7167], ["O", 0.1469, 0.8249, 0.6345], ["O", 0.4847, 0.4881, 0.9635], ["Mg", 0.8433, 0.8246, 0.9448], ["O", 0.5505, 0.3654, 0.7951], ["O", 0.3447, 0.0217, 0.6828], ["Nb", 0.8293, 0.8038, 0.8712], ["O", 0.9543, 0.3069, 0.6851], ["O", 0.4884, 0.3295, 0.6812], ["O", 0.2492, 0.4457, 0.7698], ["O", 0.9466, 0.3137, 0.7985], ["Mg", 0.3454, 0.6738, 0.6719], ["O", 0.687, 0.8493, 0.9624], ["Mg", 0.1647, 0.0016, 0.6599], ["O", 0.1679, 0.1262, 0.9034], ["O", 0.8412, 0.6652, 0.9649], ["O", 0.3286, 0.662, 0.6327], ["Mg", 0.3566, 0.5444, 0.7326]]}, "definitions": "The barrier for holes is the channel's valence edge less the insulator's, and that for electrons is the insulator's conduction edge less the channel's. By our own rule, the glass's valence edge passes over one filled level for every 20 anions, which in oxides usually puts it 0.2 to 0.7 eV under the highest, and with nitrogen can put it further. Its conduction edge passes over up to as many empty levels that are spread over fewer than ten atoms.", "run_times": ["r²SCAN and HSE06 on the channel's crystal (8 atoms): 8 s on 16 vCPUs (Intel Xeon).", "melt, quench and vibrations of the glass with PET-MAD, 6 runs (110 atoms): 2,274 to 3,875 s each on 4 vCPUs (AMD EPYC).", "r²SCAN relaxation of the glass in the DFT code, 6 runs (110 atoms): 249 to 923 s each on 16 vCPUs (AMD EPYC, Intel Xeon).", "levels of the glass in the DFT code, once with HSE06 and twice with dielectric-dependent PBE0, 6 runs (110 atoms): 264 to 522 s each on 16 vCPUs (AMD EPYC, Intel Xeon).", "melt and quench of the insulator on the channel with PET-MAD, 10 runs (279 atoms): 679 to 2,061 s each on 16 vCPUs (AMD EPYC, Intel Xeon).", "r²SCAN relaxation of the stack in the DFT code, 10 runs (375 atoms): 231 to 369 s each on 16 vCPUs (AMD EPYC, Intel Xeon)."]}